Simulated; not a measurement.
{"formula": "Y3Ir3In2Sn", "space_group": "Amm2", "property": "Bader charges", "method": {"name": "r²SCAN, with Bader's analysis of the density", "program": "our DFT code", "known_error": "In our tests on over 100 crystals, our DFT code's and VASP's mean charges of an element differed by 0.01 e in the median, and by about 0.3 e at most, in perchlorates, where our DFT code's match a calculation with all the electrons."}, "notes": ["Sites are numbered by element in the order of the structure's list, and are given only where an element's atoms differ by 0.05 e or more.", "A Bader charge is not an oxidation state: in a salt it's usually smaller, and in an alloy it also counts how the atoms share the space.", "Our own script averages the atoms' charges, and gives any maximum of the density on a bond between two like atoms of a non-metal or metalloid to those atoms.", "Electrons between the atoms, as in an electride, count as an atom's unless the density has a maximum there.", "The values leave out spin–orbit coupling."], "structure": {"cell": {"a": 3.949, "b": 12.977, "c": 7.448}, "sites": [["Y", "2a", 0, 0, 0], ["Y", "4d", 0, 0.2032, 0.3907], ["Ir", "2a", 0, 0, 0.5863], ["Ir", "4e", 0.5, 0.1653, 0.0981], ["In", "4e", 0.5, 0.1283, 0.7234], ["Sn", "2b", 0.5, 0, 0.3382]], "relaxed_in": "r²SCAN", "starting_structure": "a calculated one from the Open Quantum Materials Database"}, "values": {"mean_charges_e": {"Y": 1.72, "Ir": -1.86, "In": 0.14, "Sn": 0.15}, "charges_of_unlike_sites_e": {"Ir1": -1.71, "Ir2": -1.93}, "mean_basin_volumes_Å3": {"Y": 15.0, "Ir": 27.8, "In": 20.6, "Sn": 21.2}}, "ground_state": {"method": "r²SCAN", "program": "our DFT code", "energy_above_hull_meV_per_atom": 2, "magnetic_order": "none"}, "run_times": {"this_property": ["Our DFT code, r²SCAN single point with Bader charges (9 atoms, 480 k-points): 46 s on 4 vCPUs (AMD EPYC)."]}}